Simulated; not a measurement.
{"formula": "NpSbTe4", "space_group": "C2/m", "property": "electric field gradients and quadrupole couplings", "method": {"name": "r²SCAN+rVV10", "program": "dft", "known_error": "In our tests on 74 crystals, none a known magnet or with a U, 83 quadrupole couplings lay typically 10% from the measured ones, but small ones can be far off, and in four salts with nearly degenerate d orbitals Fe's Mössbauer splittings were mostly 1.6 to 3 times too large."}, "notes": ["The gradients are for atoms at rest. Vzz is the tensor's principal value of largest size. A coupling is the size of eQVzz/h, for the isotope's tabulated quadrupole moment Q (Stone, IAEA, INDC(NDS)-0833, 2021). A site's number counts its element's sites in the structure's order.", "Spin–orbit coupling is left out, which can move the gradients at and beside Np, Sb and Te. In our tests it moved some heavy elements' by next to nothing, and Bi's in Bi₂Se₃ by over half.", "The gradients are those of the magnetic state, whose order, uneven filling of the orbitals or slight distortion can give a site a gradient or an asymmetry that the structure's symmetry forbids. Where it makes a site's atoms differ, the largest is given. An NQR line leaves out the hyperfine field of that order, which would split it.", "The remaining notes are on the crystal's structure and ground state.", "A partly filled 5f shell has several states in r²SCAN, and a calculation can end in one that is up to 0.1 eV per atom above the lowest, with another gap and another ranking of the magnetic orders. In our tests, r²SCAN's volumes for metals with moments on uranium, plutonium or americium ran from 6% too small to 15% too large.", "The ground state's moments on neptunium are the spins alone, without the orbital moments that spin–orbit coupling brings. The real moments on neptunium, and their order, may be quite different, and in many such metals they vanish.", "DFT can miss strong correlation in the 5f bands of neptunium, so the real states at the Fermi level may be quite different.", "r²SCAN+rVV10 can give a metal moments that are too large, or that the real one lacks, and can choose the wrong order."], "caution": "Some of these results are doubtful; see the notes after them.", "structure": {"cell": {"a": 15.416, "b": 4.198, "c": 7.498, "beta": 120.34}, "sites": [["Np", "2a", 0, 0, 0], ["Sb", "2d", 0, 0.5, 0.5], ["Te", "4i", 0.136, 0, 0.8078], ["Te", "4i", 0.368, 0, 0.6918]], "relaxed_in": "r²SCAN+rVV10", "starting_structure": "a guess, made by putting other elements into a known structure and scaling its cell"}, "values": {"sites": {"Np": {"Vzz_1e21_V_per_m2": null}, "Sb": {"Vzz_1e21_V_per_m2": 5.12, "asymmetry": 0.13, "Vzz_axis": "along c", "isotope": "121Sb", "quadrupole_coupling_size_MHz": 67.3, "highest_NQR_line_MHz": 20.1}, "Te1": {"Vzz_1e21_V_per_m2": -41.6, "asymmetry": 0.22}, "Te2": {"Vzz_1e21_V_per_m2": 32.8, "asymmetry": 0.08}}}, "ground_state": {"method": "r²SCAN+rVV10", "program": "dft", "energy_above_hull_meV_per_atom": 202, "magnetic_order": "antiferromagnetic"}, "notes_on_the_results": {"notes": ["In 10²¹ V/m², Vzz comes out as +8.44 (asymmetry 0.64) at Np. That isn't given as a value, since the f shell may be partly filled, and this calculation can't be relied on for which of its orbitals are filled.", "By Löwdin's projections, Sb's p orbital along the axis of Vzz holds 0.89 electrons, and the two across it 0.93 each on average. These counts move charge from anions to cations, so they compare only between sites with like neighbours, and to about 0.03 electron. In our tests an imbalance of under 0.2 electron followed the gradient poorly.", "At Te1 and Te2, a coarser mesh of k-points may change the gradient by up to a quarter, or by 0.04 × 10²¹ V/m² where it is small.", "The remaining notes are on the crystal's structure and ground state.", "Against the structure on which the magnetic orders were first compared, the lowest one's relaxation strains the crystal by up to 2.5%."]}, "run_times": {"this_property": ["r²SCAN+rVV10 single point with electric field gradients (12 atoms, 8×8×8 k-mesh, spin-polarised): 21 min on 32 vCPUs (Intel Xeon).", "r²SCAN+rVV10 single point with electric field gradients (12 atoms, 252 k-points, spin-polarised): 3.4 min on 16 vCPUs (Intel Xeon).", "r²SCAN+rVV10 single point (12 atoms, 252 k-points, spin-polarised): 1.7 min on 16 vCPUs (AMD EPYC).", "Together these used 12 vCPU-hours."]}}